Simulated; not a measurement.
{"formula": "BaIrZn2", "space_group": "Cmcm", "property": "relaxed structure and formation energy", "method": {"name": "r²SCAN", "program": "our DFT code", "known_error": "On alloys and other crystals with few anions or none in our tests, it missed measured formation enthalpies by 0.05 eV per atom and volumes by 1.5% on average. Its competing phases and elements may have used any of our builds. Put on one zero, their energies agreed within 0.13 meV per atom in nine of ten, but about one magnetic run in fifty ended in another state."}, "notes": ["A learned potential took the relaxation's first steps, and DFT finished it. No distortion of lower symmetry was looked for, except any that an order of spins or orbitals brings, so the crystal may be unstable against one.", "The values with spin–orbit coupling rest on a further run, with no atom moved. All the others leave it out. In our tests on six compounds, our DFT code and VASP differed by 0.01 eV per atom on average in the coupling's effect on the formation energy.", "The hull is built from a list of measured and predicted phases of these elements, in the same method. Most of those were relaxed by a learned potential and then loosely by DFT, which in a few left the potential's cell as it was.", "In our tests the cohesive energies of 22 transition metals missed by 0.4 eV per atom on average, and a compound carries its elements' errors in proportion.", "The states at the Fermi level are averaged over about 0.1 eV.", "The formation energy is relative to bcc Ba, fcc Ir and hcp Zn.", "Our list of phases has no other structure of this formula, so none was compared."], "structure": {"cell": {"a": 4.243, "b": 11.573, "c": 7.505}, "sites": [["Ba", "4c", 0, 0.0503, 0.25], ["Ir", "4c", 0, 0.7821, 0.25], ["Zn", "8f", 0, 0.3093, 0.0645]], "relaxed_in": "r²SCAN", "before_relaxation": {"source": "a calculated one from the Alexandria database", "space_group": "Cmcm", "cell": {"a": 4.279, "b": 11.693, "c": 7.594}, "sites": [["Ba", "4c", 0, 0.0512, 0.25], ["Ir", "4c", 0, 0.7763, 0.25], ["Zn", "8f", 0, 0.3138, 0.0647]]}}, "values": {"formation_energy_eV_per_atom": -0.33, "energy_above_hull_meV_per_atom": 51, "cohesive_energy_eV_per_atom": 3.36, "band_gap_eV": 0.0, "states_at_fermi_level_per_eV_per_atom": 0.66, "unenhanced_sommerfeld_coefficient_mJ_per_K2_per_mol_of_atoms": 1.55, "density_g_per_cm3": 8.3, "volume_Å3_per_atom": 23.04, "magnetic_order": "none", "formation_energy_with_spin_orbit_eV_per_atom": -0.316, "band_gap_with_spin_orbit_eV": 0.0, "states_at_fermi_level_with_spin_orbit_per_eV_per_atom": 0.68, "dimensions_of_bonding": 3, "is_polar": false, "nearest_neighbours_Å": {"Ir–Zn": 2.56, "Ba–Ir": 3.1}, "neighbours": {"Ba": "3 Ir (1 at 3.10 and 2 at 3.42 Å), 10 Zn (2 at 3.31, 4 at 3.57 and 4 at 3.77 Å) and 2 Ba at 3.93 Å", "Ir": "6 Zn (4 at 2.56 and 2 at 2.59 Å) and 3 Ba (1 at 3.10 and 2 at 3.42 Å)", "Zn": "3 Ir (2 at 2.56 and 1 at 2.59 Å), 3 Zn (2 at 2.71 and 1 at 2.78 Å) and 5 Ba (1 at 3.31, 2 at 3.57 and 2 at 3.77 Å)"}, "lowest_mixture_of_other_formulas": [{"formula": "BaIrZn3", "space_group": "Imma", "share_of_atoms": 0.781, "formation_energy_eV_per_atom": -0.393, "structure_is_from": "OQMD"}, {"formula": "Ba2IrZn", "space_group": "R3m", "share_of_atoms": 0.125, "formation_energy_eV_per_atom": -0.323, "structure_is_from": "OQMD"}, {"formula": "BaIr2", "space_group": "P4_332", "share_of_atoms": 0.094, "formation_energy_eV_per_atom": -0.362, "structure_is_by_analogy": true}], "energy_above_that_mixture_meV_per_atom": 51}, "notes_on_the_results": {"notes": ["The relaxed crystal is itself among the listed phases, one from Alexandria.", "No lower state came from starting with parallel or opposed spins."]}, "run_times": {"relaxation_and_ground_state": ["The learned potential PET-MAD, first guess at the structure, which DFT may not use (8 atoms): 15 s on 4 vCPUs (AMD EPYC).", "Our DFT code, r²SCAN single point, 8 runs (8 atoms): from 9 s (162 k-points, light settings) to 30 s (162 k-points, spin-polarised, light settings) on 4 vCPUs (AMD EPYC), summing to 2.5 min.", "Our DFT code, r²SCAN single point, 4 runs (16 atoms, 96 k-points, spin-polarised, light settings): 10 to 14 s each on 16 vCPUs (AMD EPYC), summing to 47 s.", "Our DFT code, r²SCAN relaxation (8 atoms, 240 k-points, 6 steps): 9 s on 16 vCPUs (AMD EPYC).", "Our DFT code, r²SCAN single point with band energies (8 atoms, 240 k-points, bands at 204 k-points): 13 s on 16 vCPUs (AMD EPYC).", "Our DFT code, r²SCAN single point with density of states (8 atoms, 108 k-points, 864-point k-mesh for the density of states): 28 s on 4 vCPUs (AMD EPYC).", "Our DFT code, r²SCAN+SOC single point with density of states (8 atoms, 108 k-points, 864-point k-mesh for the density of states): 27 s on 16 vCPUs (AMD EPYC).", "Together these used 39 vCPU-minutes."]}}